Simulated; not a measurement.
{"material": "amorphous Sc₂O₃", "defect": "Sn in place of Sc", "method": "These results are calculated by density functional theory, in the hybrid HSE06 unless a key names another functional. The film is modelled by 6 periodic cells, with no surface, which were chosen from 11 for a low energy and a wide gap. First the learned potential PET-MAD-S 1.6 quenched them from the melt at about 300 K/ps, with springs to keep hot anions from pairing. r²SCAN then aged each by keeping whichever of over 100 local disturbances lowered it, and r²SCAN+rVV10 relaxed it to zero stress. Plain r²SCAN then relaxed its atoms once more. Each site is a random Sc atom of a cell. The film only relaxes about the defect, and isn't melted or annealed with it, so an impurity that was there during growth may be bonded otherwise. Our plane-wave PAW DFT code relaxed each charge at fixed volume and spin, first in r²SCAN (500 eV) from distorted starts and from the neighbouring charges' structures, and then in HSE06 (450 eV) from the best of those, at Γ. Spin–orbit coupling and zero-point motion are left out. Charged cells have Kumagai and Oba's correction, and vertical levels that of Gake et al., both in our own code, with the film's dielectric constants from perturbation theory in r²SCAN, at Γ in one to three of its cells.", "known_error": "In our tests, mostly on vacancies, H and main-group guests in oxides and nitrides, a site's thermodynamic level in HSE06 moved by 0.05 eV in VASP at the same structures (root mean square), by 0.2 in a cell four times as large, and by 0.2 with 60% more starts, which moved a mean of six sites by 0.1. Most hardly moved, and a few by 1 eV or more. Those starts moved HSE06's vertical levels by 0.4 eV, and formation energies in both HSE06 and r²SCAN by 0.2, apart from two sites in Si₃N₄. Where we compared them, HSE06's gaps of such cells lay from about 1.5 eV under measured ones (SiO₂ and AlN) to about 1 over (Nb₂O₅), so whether a level near an edge is in a real film's gap isn't settled.", "check_against_measurements": "In HSE06, eleven vertical levels in amorphous oxides were 0.9 eV from measured absorption, photoemission and detrapping energies (root mean square), which misses our bar of 0.6, though an absorption also has the attraction that these leave out. The error in a change was 1.2 eV, against 2.1 for predicting none. HSE06's thermodynamic levels in two silicate glasses failed against redox potentials in melts: under 80% of pairs were in order, and changes were worse than predicting none. A melt compensates each charge and these cells don't, and the errors follow the defect's charge, by about 1 eV for each unit.", "definitions": "A level is the Fermi level at which two relaxed charges are equal in energy, whatever barrier lies between them. A vertical level keeps the atoms of its first charge, and has no attraction between electron and hole. Each method's edges are its own highest filled and lowest empty levels of the same cell with nothing added. They can be tail states, and they and the film's own traps can lie on the miscoordinated atoms that a fast quench leaves. U is the level at which a charge gains an electron less that at which it loses one. It is given only at sites where every carrier is on or beside the defect, and the spin on the Sn changes in both steps with no bond between anions made or broken, so its mean needn't be the difference of the mean levels. A carrier counts as spread if under about half of it lies in a sphere of 15 atoms' volume. So small a cell can't hold a shallow, hydrogen-like state. A state with no unpaired electron is spin-restricted. Each method has its own state of each charge, which is the lowest that it found, except that one with a spread carrier has to be 0.7 eV lower to count, and one with a carrier trapped elsewhere 0.5 eV. Charges that weren't tried can be lower, as the film itself can trap further carriers. A bond is any contact within 0.45 Å of the covalent radii's sum that no third atom bridges at over 80°. Formation energies have the Fermi level at the method's own valence edge, and exchange atoms with grey Sn and hcp Sc. They leave out what the glass itself gained, where undoing the defect shows a gain. If the Sn held all the change, its formal valence would be the charge plus 3. An atom's spin or share is that in its Voronoi cell.", "charges_tried": ["+1", "0", "−1"], "site": "3 of 6", "place_angstrom": [1.43, 8.18, 3.07], "bonds_of_the_Sc_that_was_there_in_r2scan": "O at 2.08, O at 2.11, O at 2.11, O at 2.12, O at 2.21, O at 2.22 Å", "the_host_cells_atoms_by_number_of_bonds_in_r2scan": {"O": {"3": 7, "4": 50, "5": 6}, "Sc": {"5": 7, "6": 29, "7": 6}}, "structure_before_relaxing_made_from_the_r2scan_host": {"lattice_angstrom": [[10.972, 0.239, -0.041], [0.236, 10.695, 0.01], [-0.048, 0.009, 10.808]], "positions_angstrom": {"O1": [4.18, 3.76, 8.28], "O2": [5.96, 6.38, 5.42], "O3": [0.23, 6.99, 4.33], "O4": [0.62, 2.57, 6.99], "O5": [9.85, 4.39, 8.11], "O6": [0.27, 7.98, 7.55], "O7": [0.22, 4.17, 4.36], "O8": [7.71, 6.17, 3.17], "O9": [1.71, 3.65, 9.35], "O10": [9.76, 1.34, 1.84], "O11": [8.09, -0.69, 7.94], "O12": [7.61, 0.47, 4.57], "O13": [7.88, 9.4, 2.67], "O14": [1.5, 1.31, 2.19], "O15": [1.94, 10.64, 6.9], "O16": [4.22, 0.92, 4.02], "O17": [9.3, 4.05, 2.15], "O18": [-0.25, 9.26, 2.39], "O19": [7.07, 4.14, 0.46], "O20": [6.58, 1.28, 6.84], "O21": [6.93, 5.18, 7.94], "O22": [2.82, 6.62, 3.83], "O23": [0.93, 1.33, 10.35], "O24": [1.37, 5.54, 7.01], "O25": [4.03, 7.01, 0.28], "O26": [11.72, 9.63, -0.66], "O27": [4.0, 6.42, 8.24], "O28": [6.54, 8.11, 7.61], "O29": [1.69, 6.77, 1.56], "O30": [8.19, 8.28, 5.46], "O31": [10.54, 9.99, 5.22], "O32": [5.22, 7.27, 2.76], "O33": [5.82, 3.65, 5.78], "O34": [2.28, 9.43, 1.46], "O35": [6.67, 1.41, 1.3], "O36": [9.64, 6.09, 6.08], "O37": [5.17, 10.01, 1.73], "O38": [3.79, 4.3, 0.58], "O39": [10.69, 11.37, 8.3], "O40": [10.3, 1.82, 4.45], "O41": [3.21, 4.38, 5.56], "O42": [4.7, 4.45, 3.07], "O43": [3.5, 8.24, 6.4], "O44": [3.96, 1.74, 12.04], "O45": [5.71, 9.26, 9.97], "O46": [1.3, 6.37, 9.72], "O47": [8.92, 2.56, 9.82], "O48": [8.96, 7.36, 8.43], "O49": [3.56, 0.89, 9.41], "O50": [3.49, 1.9, 6.35], "O51": [9.5, 5.49, 10.38], "O52": [1.06, 3.85, 1.47], "O53": [8.34, 4.19, 4.85], "O54": [7.43, 7.45, 0.47], "O55": [6.28, 1.52, 9.4], "O56": [2.64, -1.31, 4.02], "O57": [9.92, 6.72, 1.88], "O58": [9.0, 9.52, 10.46], "O59": [2.86, 8.79, 9.02], "O60": [5.72, 9.3, 4.69], "O61": [5.0, 10.31, 7.2], "O62": [8.97, 2.26, 6.78], "O63": [6.28, 2.6, 3.51], "Sc64": [11.25, 5.75, 11.49], "Sc65": [3.24, 5.11, 9.64], "Sc66": [3.38, 10.79, 2.51], "Sc67": [5.12, 5.11, 7.04], "Sc68": [10.87, 2.71, 8.92], "Sc69": [2.15, 8.03, 10.79], "Sc70": [5.54, 8.17, 0.94], "Sc71": [7.47, 2.34, 5.36], "Sc72": [6.38, 11.13, 3.12], "Sc73": [3.35, -0.17, 5.74], "Sc74": [2.03, 10.66, 8.92], "Sc75": [9.13, 8.59, 1.39], "Sc76": [4.24, 7.82, 4.6], "Sc77": [8.17, 4.42, 9.31], "Sc78": [-0.04, 2.64, 2.84], "Sc79": [10.2, 9.48, 8.8], "Sc80": [10.64, 6.22, 8.31], "Sc81": [-0.76, 7.9, 5.8], "Sc82": [5.21, 0.51, -0.06], "Sc83": [6.48, 4.84, 4.14], "Sc84": [7.56, 8.52, 9.39], "Sc85": [4.33, 2.88, 4.68], "Sc86": [2.22, 7.37, 7.64], "Sc87": [1.61, 5.48, 4.97], "Sc88": [9.98, 3.91, 6.11], "Sc89": [9.64, 5.66, 3.78], "Sc90": [8.02, 1.26, 8.33], "Sc91": [7.74, 6.69, 6.81], "Sc92": [9.41, 0.14, 3.63], "Sc93": [11.11, 11.64, 6.27], "Sc94": [8.35, 2.48, 0.98], "Sc95": [6.69, -0.76, 6.32], "Sc96": [8.23, 5.66, 1.2], "Sc97": [5.38, 3.2, 1.54], "Sc98": [2.4, 3.46, 7.21], "Sc99": [3.68, 5.93, 2.04], "Sc100": [4.72, 8.59, 8.21], "Sc101": [2.25, 2.61, 11.27], "Sc102": [7.01, 8.0, 3.85], "Sc103": [4.85, 1.64, 7.94], "Sc104": [0.61, 10.67, 1.03], "Sn105": [1.43, 8.18, 3.07]}}, "gap_in_hse06_ev": 5.31, "gap_in_r2scan_ev": 3.99, "levels": [{"charges": "+1/0", "above_valence_edge_in_hse06_ev": 4.16, "below_conduction_edge_in_hse06_ev": 1.15, "above_valence_edge_in_r2scan_ev": 3.32}, {"charges": "0/−1", "above_valence_edge_in_hse06_ev": 3.15, "below_conduction_edge_in_hse06_ev": 2.16, "above_valence_edge_in_r2scan_ev": 2.56}, {"charges": "+1/−1", "above_valence_edge_in_hse06_ev": 3.66, "below_conduction_edge_in_hse06_ev": 1.65, "above_valence_edge_in_r2scan_ev": 2.94}], "vertical_levels": [{"from_charge": "0", "to_charge": "+1", "above_valence_edge_in_hse06_ev": 2.63, "below_conduction_edge_in_hse06_ev": 2.68}, {"from_charge": "0", "to_charge": "−1", "above_valence_edge_in_hse06_ev": 4.73, "below_conduction_edge_in_hse06_ev": 0.58}, {"from_charge": "−1", "to_charge": "0", "above_valence_edge_in_hse06_ev": 1.7, "below_conduction_edge_in_hse06_ev": 3.61}], "u_by_charge_in_hse06_ev": {"0": -1.01}, "states_in_hse06": [{"charge": "+1", "unpaired_electrons": 0, "lowest_of_the_charges_tried_at_fermi_levels": "below 3.66 eV", "formation_energy_in_r2scan_ev": 3.58, "correction_included_in_hse06_ev": 0.14, "bonds_of_the_added_Sn": "O at 2.03, O at 2.04, O at 2.05, O at 2.06, O at 2.17, O at 2.21 Å", "unpaired_electrons_tried_in_either_method": [0], "starts": {"HSE06": 1, "r²SCAN": 8}, "largest_force_ev_per_angstrom": 0.016, "relaxed_positions_of_atoms_that_moved_over_0.15_angstrom": {"O41": [3.09, 4.27, 5.45]}}, {"charge": "0", "unpaired_electrons": 1, "carriers": "on or beside the defect", "formation_energy_in_r2scan_ev": 6.91, "bonds_of_the_added_Sn": "O at 2.12, O at 2.18, O at 2.18, O at 2.24, O at 2.32, O at 2.32 Å", "atoms_with_most_spin": [{"atom": "Sn105", "spin": 0.38}, {"atom": "O56", "spin": 0.14, "from_the_added_atom_angstrom": 2.2, "bonds": "Sc at 2.12, Sc at 2.12, Sc at 2.12, Sn at 2.24 Å"}, {"atom": "O3", "spin": 0.11, "from_the_added_atom_angstrom": 2.2, "bonds": "Sc at 2.00, Sc at 2.14, Sn at 2.18, Sc at 2.20 Å"}, {"atom": "O18", "spin": 0.1, "from_the_added_atom_angstrom": 2.2, "bonds": "Sc at 2.04, Sc at 2.13, Sc at 2.13, Sn at 2.18 Å"}], "unpaired_electrons_tried_in_either_method": [1], "starts": {"HSE06": 1, "r²SCAN": 14}, "largest_force_ev_per_angstrom": 0.019, "relaxed_positions_of_atoms_that_moved_over_0.15_angstrom": {"O41": [3.09, 4.25, 5.47], "O56": [2.79, -1.26, 4.02]}}, {"charge": "−1", "unpaired_electrons": 0, "carriers": "on or beside the defect", "lowest_of_the_charges_tried_at_fermi_levels": "above 3.66 eV", "formation_energy_in_r2scan_ev": 9.47, "correction_included_in_hse06_ev": -0.05, "bonds_of_the_added_Sn": "O at 2.15, O at 2.16, O at 2.21 Å", "other_minima": [{"uncorrected_energy_over_this_in_hse06_ev": 0.28, "unpaired_electrons": 0}], "unpaired_electrons_tried_in_either_method": [0, 2], "starts": {"HSE06": 2, "r²SCAN": 28}, "largest_force_ev_per_angstrom": 0.027, "relaxed_positions_of_atoms_that_moved_over_0.15_angstrom": {"O3": [0.1, 6.89, 4.38], "O9": [1.82, 3.76, 9.4], "O10": [9.8, 1.54, 1.85], "O12": [7.7, 0.66, 4.2], "O13": [7.56, 9.14, 2.51], "O14": [1.52, 1.47, 2.16], "O15": [1.76, 10.6, 7.07], "O16": [4.69, 1.54, 3.38], "O17": [9.49, 4.25, 2.15], "O18": [-0.45, 9.42, 2.26], "O19": [7.21, 4.23, 0.32], "O20": [6.63, 1.22, 6.68], "O22": [2.9, 6.52, 3.93], "O31": [10.41, 10.05, 5.29], "O33": [5.82, 3.56, 5.57], "O34": [2.32, 9.68, 1.3], "O39": [10.49, 11.43, 8.35], "O40": [10.51, 1.86, 4.46], "O41": [3.22, 4.44, 5.74], "O42": [4.62, 4.36, 3.17], "O44": [3.87, 1.69, 11.71], "O49": [3.59, 0.85, 9.2], "O52": [1.18, 4.01, 1.54], "O55": [6.28, 1.43, 9.27], "O56": [3.04, -0.69, 4.12], "O57": [9.93, 6.86, 1.82], "O63": [6.99, 3.19, 2.89], "Sc65": [3.37, 5.16, 9.7], "Sc66": [3.43, 11.01, 2.38], "Sc72": [6.43, 10.83, 2.95], "Sc73": [3.16, -0.19, 6.02], "Sc76": [4.05, 8.13, 4.43], "Sc78": [0.05, 2.76, 2.84], "Sc85": [4.16, 2.97, 4.72], "Sc92": [9.56, 0.32, 3.62], "Sc94": [8.19, 2.62, 1.24], "Sc97": [5.25, 2.98, 1.76], "Sc102": [6.93, 7.84, 3.94], "Sn105": [1.22, 8.28, 3.17]}}]}